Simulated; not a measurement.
{"formula": "SrScIn2", "space_group": "Pmma", "property": "electric field gradients and quadrupole couplings", "method": {"name": "r²SCAN", "program": "dft", "known_error": "In our tests on 74 crystals, 83 quadrupole couplings of various elements lay typically 10% from the measured ones, and within 25% four times in five, though small ones can be far off."}, "notes": ["The gradients are for atoms at rest. Vzz is the tensor's principal value of largest size. A coupling is the size of eQVzz/h, for the isotope's tabulated quadrupole moment Q (Stone, IAEA, INDC(NDS)-0833, 2021).", "Spin–orbit coupling is left out, which can move the gradients at and beside In. In our tests it moved some heavy elements' by next to nothing, and Bi's in Bi₂Se₃ by over half."], "caution": "Some of these results are doubtful; see the notes after them.", "structure": {"cell": {"a": 7.403, "b": 3.71, "c": 7.906}, "sites": [["Sr", "2e", 0.25, 0, 0.0176], ["Sc", "2e", 0.25, 0, 0.4697], ["In", "4j", 0.0297, 0.5, 0.7061]], "relaxed_in": "r²SCAN", "starting_structure": "a calculated one from the Alexandria database"}, "values": {"sites": {"Sr": {"Vzz_1e21_V_per_m2": -2.55, "asymmetry": 0.51, "isotope": "87Sr", "quadrupole_coupling_size_MHz": 18.8, "highest_NQR_line_MHz": 3.06}, "Sc": {"Vzz_1e21_V_per_m2": 2.61, "asymmetry": 0.02, "isotope": "45Sc", "quadrupole_coupling_size_MHz": 13.9, "highest_NQR_line_MHz": 2.97}, "In": {"Vzz_1e21_V_per_m2": -4.4, "asymmetry": 0.2, "Vzz_axis": "at 39° to its shortest bond (to Sc)", "isotope": "115In", "quadrupole_coupling_size_MHz": 82.2, "highest_NQR_line_MHz": 13.6}}}, "ground_state": {"method": "r²SCAN", "program": "dft", "energy_above_hull_meV_per_atom": 45, "magnetic_order": "none"}, "notes_on_the_results": {"notes": ["By Löwdin's projections, In's p orbital along the axis of Vzz holds 0.83 electrons, and the two across it 0.76 each on average. These counts move charge from anions to cations, so they compare only between sites with like neighbours, and to about 0.03 electron. In our tests an imbalance of under 0.2 electron followed the gradient poorly.", "At Sr and Sc, a coarser mesh of k-points may change the gradient by up to a quarter, or by 0.04 × 10²¹ V/m² where it is small."]}, "run_times": {"this_property": ["r²SCAN single point with electric field gradients, 2 runs (8 atoms): 7 s (864 k-points) and 52 s (1,792 k-points) on 16 vCPUs.", "r²SCAN single point (8 atoms, 400 k-points): 42 s on 4 vCPUs (Intel Xeon).", "Together these used 19 vCPU-minutes."]}}